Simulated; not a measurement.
{"material": "amorphous GeO₂", "defect": "interstitial O", "method": "These results are calculated by density functional theory, in the hybrid HSE06 unless a key names another functional. The film is modelled by 6 periodic cells, with no surface, which were chosen from 11 for a low energy and a wide gap. First the learned potential PET-MAD-S 1.6 quenched them from the melt at about 60 K/ps, with springs to keep hot anions from pairing. r²SCAN then aged each by keeping whichever of over 100 local disturbances lowered it, and r²SCAN+rVV10 relaxed it to zero stress. Plain r²SCAN then relaxed its atoms once more. Each site is a random hollow of a cell. The film only relaxes about the defect, and isn't melted or annealed with it. The search can move the defect by a bond or more, and to another place at each charge. Our plane-wave PAW DFT code relaxed each charge at fixed volume and spin, first in r²SCAN (500 eV) from distorted starts and from the neighbouring charges' structures, and then in HSE06 (450 eV) from the best of those, at the k-point (¼, ¼, ¼), with Γ too for the band edges. Spin–orbit coupling and zero-point motion are left out. Charged cells have Kumagai and Oba's correction, and vertical levels that of Gake et al., both in our own code, with the film's dielectric constants from perturbation theory in r²SCAN, at Γ in one to three of its cells.", "known_error": "In our tests, mostly on vacancies, H and main-group guests in oxides and nitrides, a site's thermodynamic level in HSE06 moved by 0.05 eV in VASP at the same structures (root mean square), by 0.2 in a cell four times as large, and by 0.2 with 60% more starts, which moved a mean of six sites by 0.1. Most hardly moved, and a few by 1 eV or more. Those starts moved HSE06's vertical levels by 0.4 eV, and formation energies in both HSE06 and r²SCAN by 0.2, apart from two sites in Si₃N₄. Where we compared them, HSE06's gaps of such cells lay from about 1.5 eV under measured ones (SiO₂ and AlN) to about 1 over (Nb₂O₅), so whether a level near an edge is in a real film's gap isn't settled.", "check_against_measurements": "In HSE06, eleven vertical levels in amorphous oxides were 0.9 eV from measured absorption, photoemission and detrapping energies (root mean square), which misses our bar of 0.6, though an absorption also has the attraction that these leave out. The error in a change was 1.2 eV, against 2.1 for predicting none. HSE06's thermodynamic levels in two silicate glasses failed against redox potentials in melts: under 80% of pairs were in order, and changes were worse than predicting none. A melt compensates each charge and these cells don't, and the errors follow the defect's charge, by about 1 eV for each unit.", "definitions": "A level is the Fermi level at which two relaxed charges are equal in energy, whatever barrier lies between them. A vertical level keeps the atoms of its first charge, and has no attraction between electron and hole. Each method's edges are its own highest filled and lowest empty levels of the same cell with nothing added. They can be tail states, and they and the film's own traps can lie on the miscoordinated atoms that a fast quench leaves. U is the level at which a charge gains an electron less that at which it loses one. It is given only at sites where every carrier is on or beside the defect, so its mean needn't be the difference of the mean levels. A carrier counts as spread if under about half of it lies in a sphere of 15 atoms' volume. So small a cell can't hold a shallow, hydrogen-like state. A state with no unpaired electron is spin-restricted. Each method has its own state of each charge, which is the lowest that it found, except that one with a spread carrier has to be 0.7 eV lower to count, and one with a carrier trapped elsewhere 0.5 eV. Charges that weren't tried can be lower, as the film itself can trap further carriers. A bond is any contact within 0.45 Å of the covalent radii's sum that no third atom bridges at over 80°. Formation energies have the Fermi level at the method's own valence edge, and exchange atoms with O₂ molecules. They leave out what the glass itself gained, where undoing the defect shows a gain. An atom's spin or share is that in its Voronoi cell.", "charges_tried": ["+1", "0", "−1", "−2"], "site": "3 of 6", "place_angstrom": [9.4, 7.34, 4.38], "the_host_cells_atoms_by_number_of_bonds_in_r2scan": {"Ge": {"4": 36}, "O": {"2": 72}}, "structure_before_relaxing_made_from_the_r2scan_host": {"lattice_angstrom": [[11.871, 0.337, -0.143], [0.337, 11.503, -0.163], [-0.143, -0.163, 11.832]], "positions_angstrom": {"Ge1": [6.49, 5.72, 2.57], "Ge2": [10.63, 5.95, 10.09], "Ge3": [8.64, 4.11, 6.23], "Ge4": [8.66, 0.97, 2.35], "Ge5": [1.53, 6.76, 9.7], "Ge6": [4.38, 7.47, 6.93], "Ge7": [0.75, 2.35, 8.6], "Ge8": [7.07, 1.89, 9.2], "Ge9": [2.0, 2.02, 1.75], "Ge10": [11.28, 3.76, 1.53], "Ge11": [10.43, 9.79, 6.23], "Ge12": [10.94, 9.11, 3.03], "Ge13": [4.74, 0.14, 9.96], "Ge14": [5.95, 2.52, 6.36], "Ge15": [2.96, 2.74, 10.77], "Ge16": [10.2, 1.43, 7.1], "Ge17": [7.87, 9.61, 2.32], "Ge18": [10.35, 2.69, 4.35], "Ge19": [2.46, -0.08, 8.07], "Ge20": [8.98, 5.79, 0.71], "Ge21": [9.36, 3.16, 10.89], "Ge22": [9.09, 7.11, 7.65], "Ge23": [11.99, 11.28, 1.02], "Ge24": [6.32, 7.17, 9.45], "Ge25": [1.17, 9.81, 10.39], "Ge26": [5.7, 9.36, 11.66], "Ge27": [5.48, 4.32, 10.56], "Ge28": [6.53, 2.87, 1.51], "Ge29": [1.08, 4.96, 7.02], "Ge30": [4.41, 2.28, 3.77], "Ge31": [5.75, 7.99, 4.33], "Ge32": [1.73, 9.08, 6.42], "Ge33": [0.99, 6.77, 4.46], "Ge34": [3.48, 6.62, 2.73], "Ge35": [3.84, 4.47, 5.81], "Ge36": [3.2, 8.12, 0.17], "O37": [11.49, 7.48, 3.33], "O38": [11.06, 1.67, 5.58], "O39": [2.1, 1.61, 7.77], "O40": [6.76, 9.13, 3.55], "O41": [5.52, 8.43, 6.01], "O42": [2.46, 7.19, 1.43], "O43": [9.08, 2.77, 7.31], "O44": [4.82, 8.44, 0.72], "O45": [2.28, 10.72, 6.39], "O46": [10.09, 0.27, 1.73], "O47": [4.38, 3.99, 4.21], "O48": [9.88, 4.24, 5.01], "O49": [7.93, 7.46, 8.9], "O50": [0.08, 3.75, 7.76], "O51": [7.67, 6.58, 1.54], "O52": [3.05, 7.05, 10.5], "O53": [8.33, 4.36, -0.11], "O54": [6.54, 6.42, 4.16], "O55": [0.44, 5.8, 10.69], "O56": [4.79, 3.66, 7.03], "O57": [0.74, 8.33, 9.57], "O58": [7.11, 3.57, 5.57], "O59": [8.68, 1.9, 9.9], "O60": [10.59, 2.71, 0.29], "O61": [4.82, 10.84, 11.33], "O62": [4.43, 10.92, 8.32], "O63": [7.86, 1.84, 1.06], "O64": [2.23, 5.81, 3.68], "O65": [4.19, 7.98, 3.56], "O66": [1.06, 0.57, 1.58], "O67": [0.29, 6.03, 5.89], "O68": [5.19, 6.67, 8.23], "O69": [9.32, 8.48, 6.59], "O70": [6.66, 1.46, 7.54], "O71": [6.44, 0.49, 10.02], "O72": [2.78, 1.84, 3.31], "O73": [0.3, 9.51, 2.17], "O74": [10.33, 5.21, 1.71], "O75": [7.35, 9.62, 0.65], "O76": [1.84, 11.0, 9.33], "O77": [2.95, 8.32, 7.47], "O78": [11.46, 2.91, 3.05], "O79": [10.56, 6.72, 8.52], "O80": [6.13, 5.95, 10.69], "O81": [3.72, 4.3, 10.41], "O82": [9.85, 11.31, 6.92], "O83": [3.98, 1.7, 9.82], "O84": [1.92, 5.91, 8.23], "O85": [11.67, 10.81, 11.13], "O86": [1.7, 8.34, 4.85], "O87": [10.59, 10.02, 4.5], "O88": [3.21, 2.17, 0.51], "O89": [3.9, 6.21, 5.83], "O90": [6.46, 3.53, 9.34], "O91": [1.13, 3.53, 1.41], "O92": [9.57, 6.65, 11.31], "O93": [7.99, 11.25, 2.85], "O94": [11.98, 9.39, 6.93], "O95": [5.69, 3.48, 0.15], "O96": [11.3, 1.53, 8.46], "O97": [8.88, 1.99, 3.73], "O98": [5.07, 1.51, 5.2], "O99": [4.82, 5.72, 2.0], "O100": [5.89, 8.75, 10.04], "O101": [9.41, 8.8, 2.23], "O102": [2.19, 4.01, 6.08], "O103": [1.3, 2.78, 10.2], "O104": [5.44, 1.89, 2.43], "O105": [2.25, 9.48, 11.74], "O106": [10.28, 4.25, 9.87], "O107": [7.13, 4.12, 2.59], "O108": [8.41, 5.7, 6.88], "O109": [9.4, 7.34, 4.38]}}, "gap_in_hse06_ev": 5.15, "gap_in_r2scan_ev": 3.84, "levels": [{"charges": "+1/0", "above_valence_edge_in_hse06_ev": 1.45, "below_conduction_edge_in_hse06_ev": 3.7, "above_valence_edge_in_r2scan_ev": 0.58}, {"charges": "0/−1", "above_valence_edge_in_hse06_ev": 3.78, "below_conduction_edge_in_hse06_ev": 1.37, "above_valence_edge_in_r2scan_ev": 2.61}, {"charges": "−1/−2", "above_valence_edge_in_hse06_ev": 2.95, "below_conduction_edge_in_hse06_ev": 2.2, "above_valence_edge_in_r2scan_ev": 2.1}, {"charges": "0/−2", "above_valence_edge_in_hse06_ev": 3.36, "below_conduction_edge_in_hse06_ev": 1.79, "above_valence_edge_in_r2scan_ev": 2.35}], "vertical_levels": [{"from_charge": "+1", "to_charge": "0", "above_valence_edge_in_hse06_ev": 3.34, "below_conduction_edge_in_hse06_ev": 1.81}, {"from_charge": "−1", "to_charge": "0", "above_valence_edge_in_hse06_ev": 0.44, "below_conduction_edge_in_hse06_ev": 4.71}, {"from_charge": "−1", "to_charge": "−2", "above_valence_edge_in_hse06_ev": 5.77, "below_conduction_edge_in_hse06_ev": -0.62, "notes_on_hse06": ["Here it lies within the conduction band."]}, {"from_charge": "−2", "to_charge": "−1", "above_valence_edge_in_hse06_ev": 1.33, "below_conduction_edge_in_hse06_ev": 3.82}], "u_by_charge_in_hse06_ev": {"0": 2.33, "−1": -0.83}, "states_in_hse06": [{"charge": "+1", "unpaired_electrons": 1, "carriers": "on or beside the defect", "lowest_of_the_charges_tried_at_fermi_levels": "below 1.45 eV", "formation_energy_in_hse06_ev": -0.24, "formation_energy_in_r2scan_ev": 0.5, "correction_included_in_hse06_ev": 0.37, "bonds_of_the_added_O": "O at 1.30, Ge at 1.97 Å", "O_atoms_that_moved_over_1.2_angstrom_and_may_have_moved_the_defect": 1, "new_bonds_between_anions": ["O87–O109 at 1.30 Å"], "atoms_with_most_spin": [{"atom": "O109", "spin": 0.5}, {"atom": "O87", "spin": 0.47, "from_the_added_atom_angstrom": 1.3, "bonds": "O at 1.30, Ge at 1.94 Å"}], "unpaired_electrons_tried_in_either_method": [1, 3], "starts": {"HSE06": 1, "r²SCAN": 26}, "largest_force_ev_per_angstrom": 0.005, "relaxed_positions_of_atoms_that_moved_over_0.15_angstrom": {"Ge2": [10.72, 5.88, 10.25], "Ge11": [10.27, 9.87, 6.8], "Ge12": [10.99, 8.92, 2.55], "Ge16": [10.13, 1.54, 7.22], "Ge22": [9.06, 6.99, 7.88], "Ge23": [11.99, 11.28, 0.84], "Ge24": [6.23, 7.04, 9.55], "Ge27": [5.38, 4.25, 10.66], "O37": [11.51, 7.41, 3.19], "O38": [10.85, 1.53, 5.62], "O43": [9.12, 2.97, 7.41], "O46": [10.09, 0.04, 1.7], "O49": [7.89, 6.79, 9.12], "O60": [10.51, 2.59, 0.45], "O61": [4.79, 10.76, 11.16], "O62": [4.48, 10.98, 8.17], "O66": [1.01, 0.48, 1.73], "O69": [9.17, 8.64, 7.28], "O73": [0.31, 9.33, 1.72], "O74": [10.32, 5.08, 1.81], "O75": [7.3, 9.81, 0.71], "O76": [1.9, 10.94, 9.16], "O78": [11.57, 2.85, 3.16], "O79": [10.56, 6.6, 8.65], "O80": [5.89, 5.91, 10.83], "O81": [3.63, 4.22, 10.53], "O82": [9.71, 11.44, 7.21], "O85": [11.74, 10.97, 10.94], "O86": [1.55, 8.38, 4.8], "O87": [9.95, 9.6, 4.91], "O88": [3.16, 1.98, 0.51], "O92": [9.69, 6.58, 11.49], "O93": [8.19, 11.19, 2.97], "O97": [8.95, 2.06, 3.54], "O100": [6.16, 8.69, 10.06], "O106": [10.44, 4.17, 10.1], "O108": [8.6, 5.87, 6.63], "O109": [10.95, 10.01, 4.19]}}, {"charge": "0", "unpaired_electrons": 0, "carriers": "on or beside the defect", "lowest_of_the_charges_tried_at_fermi_levels": "above 1.45 eV and below 3.36 eV", "formation_energy_in_hse06_ev": 1.21, "formation_energy_in_r2scan_ev": 1.08, "bonds_of_the_added_O": "O at 1.45, Ge at 1.79 Å", "O_atoms_that_moved_over_1.2_angstrom_and_may_have_moved_the_defect": 1, "new_bonds_between_anions": ["O74–O109 at 1.45 Å"], "unpaired_electrons_tried_in_either_method": [0, 2], "starts": {"HSE06": 2, "r²SCAN": 32}, "largest_force_ev_per_angstrom": 0.013, "relaxed_positions_of_atoms_that_moved_over_0.15_angstrom": {"Ge1": [6.35, 5.84, 2.54], "Ge4": [8.74, 1.04, 2.2], "Ge9": [2.15, 1.71, 1.72], "Ge10": [11.62, 3.79, 1.5], "Ge12": [10.8, 9.06, 3.06], "Ge15": [2.97, 2.55, 10.77], "Ge17": [7.79, 9.78, 2.38], "Ge18": [10.48, 2.82, 4.28], "Ge20": [8.75, 5.98, 0.66], "Ge21": [9.36, 3.24, 11.03], "Ge31": [5.68, 8.16, 4.31], "Ge34": [3.36, 6.7, 2.81], "O37": [11.34, 7.45, 3.45], "O40": [6.56, 9.42, 3.54], "O46": [9.95, 0.2, 1.36], "O47": [4.29, 3.87, 4.23], "O51": [7.34, 6.72, 1.36], "O54": [6.54, 6.65, 4.07], "O60": [10.56, 2.83, 0.48], "O66": [0.91, 0.49, 1.77], "O72": [2.93, 1.54, 3.27], "O73": [0.11, 9.43, 2.12], "O74": [11.18, 5.5, 1.31], "O75": [7.29, 9.8, 0.71], "O78": [11.7, 3.24, 3.15], "O81": [3.63, 4.16, 10.48], "O88": [3.25, 1.73, 0.38], "O91": [1.44, 3.27, 1.3], "O92": [9.45, 6.75, 11.29], "O93": [8.12, 11.39, 2.89], "O95": [5.6, 3.59, 0.29], "O97": [9.12, 2.16, 3.46], "O99": [4.66, 5.75, 2.12], "O101": [9.22, 8.78, 2.36], "O103": [1.31, 2.59, 10.2], "O106": [10.31, 4.3, 10.02], "O107": [7.08, 4.28, 2.61], "O109": [9.89, 5.55, 1.97]}}, {"charge": "−1", "unpaired_electrons": 1, "carriers": "on or beside the defect", "formation_energy_in_hse06_ev": 4.99, "formation_energy_in_r2scan_ev": 3.69, "correction_included_in_hse06_ev": 0.21, "bonds_of_the_added_O": "Ge at 1.75, Ge at 1.89 Å", "O_atoms_that_moved_over_1.2_angstrom_and_may_have_moved_the_defect": 2, "atoms_with_most_spin": [{"atom": "O74", "spin": 0.77, "from_the_added_atom_angstrom": 2.2, "bonds": "Ge at 1.81, Ge at 2.14 Å"}, {"atom": "O109", "spin": 0.22}], "other_minima": [{"uncorrected_energy_over_this_in_hse06_ev": 0.2, "unpaired_electrons": 1}], "unpaired_electrons_tried_in_either_method": [1], "starts": {"HSE06": 2, "r²SCAN": 28}, "largest_force_ev_per_angstrom": 0.035, "relaxed_positions_of_atoms_that_moved_over_0.15_angstrom": {"Ge2": [10.73, 5.91, 10.4], "Ge9": [1.97, 1.84, 1.8], "Ge10": [11.38, 4.02, 1.46], "Ge15": [2.9, 2.6, 10.85], "Ge18": [10.45, 2.87, 4.26], "Ge22": [9.16, 7.06, 7.85], "O40": [6.58, 9.33, 3.5], "O46": [9.94, 0.17, 1.42], "O51": [7.45, 6.6, 1.44], "O54": [6.5, 6.56, 4.1], "O55": [0.6, 5.78, 10.59], "O60": [10.55, 2.8, 0.43], "O66": [0.93, 0.45, 1.85], "O69": [9.39, 8.43, 6.75], "O72": [2.82, 1.67, 3.33], "O73": [0.12, 9.43, 2.13], "O74": [11.55, 5.56, 0.53], "O75": [7.31, 9.78, 0.7], "O78": [11.62, 3.31, 3.1], "O79": [10.57, 6.72, 8.78], "O80": [5.98, 5.9, 10.66], "O81": [3.61, 4.19, 10.51], "O88": [3.14, 1.83, 0.48], "O91": [1.25, 3.35, 1.35], "O93": [8.12, 11.33, 2.92], "O95": [5.58, 3.51, 0.25], "O96": [11.36, 1.46, 8.32], "O97": [9.06, 2.12, 3.53], "O101": [9.24, 8.74, 2.35], "O103": [1.27, 2.62, 10.21], "O108": [8.5, 5.67, 7.03], "O109": [9.9, 5.08, 1.96]}}, {"charge": "−2", "unpaired_electrons": 0, "lowest_of_the_charges_tried_at_fermi_levels": "above 3.36 eV", "formation_energy_in_hse06_ev": 7.93, "formation_energy_in_r2scan_ev": 5.79, "correction_included_in_hse06_ev": 0.78, "bonds_of_the_added_O": "Ge at 1.72, Ge at 1.90 Å", "O_atoms_that_moved_over_1.2_angstrom_and_may_have_moved_the_defect": 2, "other_minima": [{"uncorrected_energy_over_this_in_hse06_ev": 0.29, "unpaired_electrons": 0}], "unpaired_electrons_tried_in_either_method": [0], "starts": {"HSE06": 2, "r²SCAN": 17}, "largest_force_ev_per_angstrom": 0.013, "relaxed_positions_of_atoms_that_moved_over_0.15_angstrom": {"Ge6": [4.31, 7.79, 6.99], "Ge7": [0.95, 1.88, 8.46], "Ge11": [9.96, 9.85, 6.26], "Ge12": [10.94, 9.21, 3.18], "Ge13": [4.8, 0.03, 9.83], "Ge14": [6.02, 2.65, 6.41], "Ge15": [2.92, 2.47, 10.78], "Ge19": [2.6, -0.76, 7.87], "Ge24": [6.24, 7.01, 9.48], "Ge27": [5.29, 4.22, 10.68], "Ge29": [1.17, 4.74, 7.03], "Ge30": [4.35, 2.42, 3.9], "Ge32": [1.01, 9.54, 5.62], "Ge33": [0.94, 6.64, 4.58], "Ge35": [4.02, 4.72, 5.92], "O37": [11.49, 7.55, 3.49], "O39": [2.3, 1.1, 7.74], "O40": [6.62, 9.19, 3.4], "O41": [5.46, 8.64, 5.94], "O43": [9.22, 2.9, 7.33], "O45": [2.27, 10.62, 6.07], "O46": [10.1, 0.39, 1.53], "O47": [4.46, 4.14, 4.31], "O49": [7.9, 6.73, 9.07], "O50": [0.34, 3.4, 7.74], "O56": [5.09, 3.97, 7.09], "O58": [7.25, 3.52, 5.53], "O61": [4.84, 10.68, 11.17], "O62": [4.66, 10.86, 8.15], "O66": [1.04, 0.42, 1.77], "O67": [0.26, 5.56, 5.79], "O68": [5.23, 6.81, 8.11], "O69": [8.97, 8.67, 7.15], "O70": [6.71, 1.6, 7.59], "O73": [0.01, 9.26, 1.78], "O76": [1.99, 10.77, 9.22], "O77": [3.15, 8.8, 7.74], "O80": [5.79, 5.89, 10.74], "O81": [3.55, 4.09, 10.49], "O82": [9.49, 11.47, 6.83], "O83": [4.15, 1.63, 9.89], "O85": [11.79, 10.94, 11.01], "O86": [1.74, 7.96, 5.38], "O87": [12.1, 10.36, 4.02], "O88": [3.16, 1.89, 0.52], "O89": [3.89, 6.43, 5.91], "O90": [6.4, 3.47, 9.57], "O94": [11.64, 9.7, 6.72], "O95": [5.57, 3.56, 0.37], "O96": [11.33, 1.28, 8.31], "O97": [8.92, 2.02, 3.57], "O98": [5.0, 1.68, 5.36], "O100": [6.19, 8.64, 10.05], "O102": [2.5, 3.97, 6.24], "O103": [1.32, 2.35, 10.12], "O104": [5.43, 1.96, 2.62], "O108": [8.6, 5.82, 6.6], "O109": [9.7, 9.52, 4.59]}}]}